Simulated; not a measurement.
{"molecule": "CoS", "what": "How cobalt monosulfide ionises, takes up an electron and breaks into ions, in the gas", "formula": "CoS", "about": "Each species is calculated as one molecule in vacuum, in its lowest form found. Molecules are chosen to fill series, and some have never been made.", "series": ["The ions of MS, in the gas", "Ions by the loss of S from MS, in the gas"], "method": {"program": "PySCF 2.15.1, with density fitting. Our own code converges most of its orbitals, by direct minimisation, moves the atoms, and does some of its sums in a faster order.", "structures": "Relaxed in ωB97X-D3(BJ) and def2-TZVP (def2-SVP on C and H past 12 atoms), with core potentials beyond Kr, and with diffuse s and p functions for an anion. Differences of its forces gave the harmonic vibrations. Hirshfeld's charges and spins rest on spherical, spin-restricted Hartree–Fock atoms in their ground configurations, with fractional fillings.", "search": "A neutral's shapes, conformers and spins were searched with the learned potential OrbMol-v2, and then with DFT. Each ion was relaxed in its likely spins, first in def2-SVP, from the neutral's structure, from forms that the potential proposed and, with up to 8 atoms, from stretched and bent ones. It's the lowest form that any start reached, even if its bonds changed. Other isomers weren't searched for, and may lie lower.", "energies": "Differences of single points on those structures, with all electrons and scalar relativity (X2C), in x2c-TZVPPall with diffuse s, p and d functions (on H, x2c-TZVPall with a diffuse s). Each electronic state is the lowest found in ωB97X-D3(BJ), and the other methods start from it. Open shells are unrestricted, and so is a singlet where that was found to lower it. The main method is ωB97M-V, whose VV10 term is added after convergence, and B2GP-PLYP is a double hybrid. Each species has the spin that is lowest in ωB97M-V, unless all three other functionals put another lower. PBE0, and r²SCAN more so, tend to spread a hole or an extra electron too widely, which makes such ions too stable. An anion counts only if it holds its electron, in ωB97M-V and at its own structure, since the energy of one that doesn't depends on the basis.", "CCSD(T)": "On BHandHLYP's determinant of the same state, in x2c-QZVPPall with diffuse s to f functions (on H, x2c-TZVPPall with diffuse s and p). The empty orbitals are cut to the natural ones with fillings over about 10⁻⁴, and MP2 adds the rest. The valence is correlated, with the outer core of groups 1 to 12 and the filled d shell of groups 13 and 14. It isn't extrapolated to a complete basis.", "shared_terms": "Every method's value includes the same spin–orbit shift, from two-component X2C with Boettger's screening, in a split-valence basis, with 30% exact and 70% non-collinear Slater exchange, whose spin part is scaled where a transition metal's spin would otherwise change. In tests that scaling itself lowered a state by up to 0.14 eV (2% of an ionisation energy), and which states had it isn't recorded. The shift can also miss much of a degenerate level's lowering, which matters most in small radicals of heavy metals. Adiabatic values and thresholds are for 0 K, with the same unscaled zero-point energies. Vertical ones have none. An affinity is positive where the anion lies below the neutral."}, "checks_against_measurements": ["On 24 measured vertical ionisation energies of transition metals' compounds (d⁰ and d¹⁰ halides and oxides, metallocenes and two carbonyls), ωB97M-V is off by a mean of 0.22 eV (2.3%), which passes the limit of 5% that was set beforehand, as do its trends. It had no case like this one, so this counts as unchecked.", "On 23 measured adiabatic ionisation energies of transition metals' compounds (small oxides, carbonyls, Cp compounds and three monofluorides), ωB97M-V is off by a mean of 0.22 eV (2.9%), which passes the limit of 5% that was set beforehand, as do its trends. It had no case like this one, so this counts as unchecked.", "On 36 measured adiabatic electron affinities of transition metals' compounds (mostly oxides and carbonyls, with only two halides), ωB97M-V is off by a mean of 0.20 eV (9.8%), which passes the limit of 12% that was set beforehand, as do its trends. It had no case like this one, so this counts as unchecked.", "On 14 measured vertical detachment energies (two thirds of them of metal halides' closed-shell anions), ωB97M-V is off by a mean of 0.13 eV (2.7%), but that is too few to judge. It gave no value for 1 more. Its mean signed error is -2.0%, and its largest is 0.22 eV. Its differences between related molecules are 17% off, and 5 of the 5 that are clearly not zero have the right sign. The other methods' mean errors are PBE0-D3(BJ) 11.1% on 14, r²SCAN-D4 15.0% on 14, B2GP-PLYP-D3(BJ) 5.4% on 14, CCSD(T) 1.2% on 14.", "On 16 measured thresholds of dissociative ionisation (of halomethanes, three hydrides and three carbonyls), ωB97M-V is off by a mean of 0.25 eV (2.1%), which passes the limit of 3% that was set beforehand, as do its trends. It had no case like this one, so this counts as unchecked.", "Vertical affinities and the other thresholds have no check of their own."], "check_of_the_search": "120 of these molecules, of up to 25 atoms, were drawn at random and calculated again from other starts, with twice the search. Of 63 main-group ones, 59 kept their ionisation energies and adiabatic affinity within 0.05 eV (about 0.5% of an ionisation energy), and in 1 a value changed by over 0.2 eV or only one search found the ion. Of 57 with a transition metal, 54 kept their ionisation energies and adiabatic affinity within 0.05 eV (about 0.5% of an ionisation energy), and in none a value changed by over 0.2 eV or only one search found the ion.", "check_in_a_second_code": "Psi4 1.11 repeated ωB97M-V's single points for 56 small molecules drawn at random, from its own first guess and with no search for the electronic state. Of 99 adiabatic ionisation energies and affinities, 88 agree within 0.02 eV (about 0.2% of an ionisation energy, or 1% of an affinity), and 9 differ by over 0.1 eV. In 8 of those Psi4's total energies are the higher, as they would be if it stopped in a higher state. The median difference is 0.3 meV. ", "doubts": ["Some of these results are doubtful; see the notes after them."], "ionisation": {"vertical_ionisation_energy": {"eV": {"ωB97M-V": 8.38, "PBE0-D3(BJ)": 8.31, "r²SCAN-D4": 8.34, "B2GP-PLYP-D3(BJ)": 7.84, "CCSD(T)": 8.36}, "agreement": "They agree on its sign, and span 0.54 eV (6% of ωB97M-V's).", "of_which_eV": {"spin–orbit": 0.0}}, "adiabatic_ionisation_energy": {"eV": {"ωB97M-V": 8.35, "PBE0-D3(BJ)": 8.3, "r²SCAN-D4": 8.35, "B2GP-PLYP-D3(BJ)": 7.84, "CCSD(T)": 8.38}, "agreement": "They agree on its sign, and span 0.54 eV (6% of ωB97M-V's).", "of_which_eV": {"zero-point": 0.0, "spin–orbit": 0.0}}, "the_ion's_relaxation_from_the_neutral's_structure_in_ωB97M-V_eV": -0.02, "the_orbital_that_is_emptied_in_ωB97M-V": {"percent_on": {"Co 3d": 72, "Co 4s": 23, "S 3p": 4}, "rms_radius_Å": 1.1, "without_that_electron_it_is_a": "quintet"}}, "attachment": {"vertical_electron_affinity": {"eV": {"ωB97M-V": 1.58, "PBE0-D3(BJ)": 1.62, "r²SCAN-D4": 1.61, "B2GP-PLYP-D3(BJ)": 1.66, "CCSD(T)": 1.62}, "agreement": "They agree on its sign, and span 0.08 eV (5% of ωB97M-V's).", "of_which_eV": {"spin–orbit": 0.0}}, "adiabatic_electron_affinity": {"eV": {"ωB97M-V": 1.63, "PBE0-D3(BJ)": 1.67, "r²SCAN-D4": 1.65, "B2GP-PLYP-D3(BJ)": 1.73, "CCSD(T)": 1.65}, "agreement": "They agree on its sign, and span 0.10 eV (6% of ωB97M-V's).", "of_which_eV": {"zero-point": 0.0, "spin–orbit": -0.01}}, "anion's_vertical_detachment_energy": {"eV": {"ωB97M-V": 1.72, "PBE0-D3(BJ)": 1.76, "r²SCAN-D4": 1.74, "B2GP-PLYP-D3(BJ)": 1.87, "CCSD(T)": 1.76}, "agreement": "They agree on its sign, and span 0.15 eV (9% of ωB97M-V's).", "of_which_eV": {"spin–orbit": 0.0}}, "the_ion's_relaxation_from_the_neutral's_structure_in_ωB97M-V_eV": -0.06, "the_extra_electron's_orbital_in_the_relaxed_anion_in_ωB97M-V": {"percent_on": {"Co 4s": 55, "S 3p": 18, "beyond the free atoms' filled and partly filled shells": 21}, "rms_radius_Å": 2.1, "without_that_electron_it_is_a": "quartet"}}, "breaking": {"a_threshold_is": "The least energy that an electron has to bring, for two parts at rest in their lowest forms. An ion can appear later than that, since no barrier or rate of breaking is calculated, and attachment happens only at the molecule's resonances, which aren't calculated either. A negative threshold means that the step gives out energy. To break a bond into neutrals or an ion pair, an electron usually has to excite the molecule first, which can take several eV more than the energy given. Only the breaks that are listed were calculated, and another, such as one within a ligand or the loss of H2 or HX, may need less.", "breaks": [{"parts": [{"species": "Co", "name": "cobalt atom", "spins": {"Co": "quartet", "Co⁺": "triplet", "Co⁻": "triplet"}, "in_ωB97M-V_eV": {"adiabatic ionisation energy": 7.25, "adiabatic electron affinity": 1.0}}, {"species": "S", "name": "sulfur atom", "spins": {"S": "triplet", "S⁺": "quartet", "S⁻": "doublet"}, "in_ωB97M-V_eV": {"adiabatic ionisation energy": 10.38, "adiabatic electron affinity": 2.13}}], "thresholds": [{"bond dissociation energy at 0 K": "CoS → Co + S", "eV": {"ωB97M-V": 3.64, "PBE0-D3(BJ)": 3.59, "r²SCAN-D4": 3.95, "B2GP-PLYP-D3(BJ)": 3.09, "CCSD(T)": 3.82}, "agreement": "They agree on its sign, and span 0.86 eV (24% of ωB97M-V's).", "of_which_eV": {"zero-point": -0.03, "spin–orbit": -0.01}}, {"dissociative ionisation": "e⁻ + CoS → Co⁺ + S + 2 e⁻", "eV": {"ωB97M-V": 10.89, "PBE0-D3(BJ)": 11.21, "r²SCAN-D4": 11.93, "B2GP-PLYP-D3(BJ)": 10.5, "CCSD(T)": 11.22}, "agreement": "They agree on its sign, and span 1.43 eV (13% of ωB97M-V's).", "of_which_eV": {"zero-point": -0.03, "spin–orbit": -0.06}, "dissociation_energy_of_CoS⁺_into_these_in_ωB97M-V_eV": 2.53}, {"dissociative ionisation": "e⁻ + CoS → Co + S⁺ + 2 e⁻", "eV": {"ωB97M-V": 14.02, "PBE0-D3(BJ)": 13.98, "r²SCAN-D4": 14.32, "B2GP-PLYP-D3(BJ)": 13.35, "CCSD(T)": 14.07}, "agreement": "They agree on its sign, and span 0.97 eV (7% of ωB97M-V's).", "of_which_eV": {"zero-point": -0.03, "spin–orbit": 0.0}, "dissociation_energy_of_CoS⁺_into_these_in_ωB97M-V_eV": 5.67}, {"dissociative attachment": "e⁻ + CoS → Co⁻ + S", "eV": {"ωB97M-V": 2.64, "PBE0-D3(BJ)": 2.72, "r²SCAN-D4": 3.04, "B2GP-PLYP-D3(BJ)": 2.22, "CCSD(T)": 2.76}, "agreement": "They agree on its sign, and span 0.82 eV (31% of ωB97M-V's).", "of_which_eV": {"zero-point": -0.03, "spin–orbit": 0.0}, "dissociation_energy_of_CoS⁻_into_these_in_ωB97M-V_eV": 4.27}, {"dissociative attachment": "e⁻ + CoS → Co + S⁻", "eV": {"ωB97M-V": 1.51, "PBE0-D3(BJ)": 1.52, "r²SCAN-D4": 1.82, "B2GP-PLYP-D3(BJ)": 1.08, "CCSD(T)": 1.79}, "agreement": "They agree on its sign, and span 0.74 eV (49% of ωB97M-V's).", "of_which_eV": {"zero-point": -0.03, "spin–orbit": -0.02}, "dissociation_energy_of_CoS⁻_into_these_in_ωB97M-V_eV": 3.14}, {"ion pair": "e⁻ + CoS → Co⁺ + S⁻ + e⁻", "eV": {"ωB97M-V": 8.76, "PBE0-D3(BJ)": 9.14, "r²SCAN-D4": 9.8, "B2GP-PLYP-D3(BJ)": 8.5, "CCSD(T)": 9.19}, "agreement": "They agree on its sign, and span 1.30 eV (15% of ωB97M-V's).", "of_which_eV": {"zero-point": -0.03, "spin–orbit": -0.08}}]}], "notes": ["In ωB97M-V the lowest dissociative ionisation here is e⁻ + CoS → Co⁺ + S + 2 e⁻, at 10.89 eV. It's the lowest in the other methods too.", "In ωB97M-V the lowest dissociative attachment here is e⁻ + CoS → Co + S⁻, at 1.51 eV. It's the lowest in the other methods too."]}, "structures": [{"species": "CoS", "spin": "quartet", "⟨S²⟩_in_ωB97M-V": 3.78, "spins_relaxed": ["doublet", "quartet", "sextet"], "electronic_energies_of_other_low_spins_over_this_one_eV": {"doublet": {"ωB97M-V": 0.44, "PBE0-D3(BJ)": 0.54, "r²SCAN-D4": 0.59, "B2GP-PLYP-D3(BJ)": 0.13, "note": "This is a mixture of spins (⟨S²⟩ is 1.78 in ωB97M-V), so the pure doublet's gap may differ much."}}, "starts_relaxed": {"by the learned potential": 26, "by DFT": 9}, "in_ωB97X-D3(BJ)": {"parts": [{"part": "Co", "count": 1, "Hirshfeld_charge_e": 0.3, "Hirshfeld_spin": 2.27}, {"part": "S", "count": 1, "distances_Å": {"Co–S": 1.979}, "Hirshfeld_charge_e": -0.3, "Hirshfeld_spin": 0.73}], "zero_point_energy_eV": 0.026, "harmonic_wavenumbers_cm⁻¹": "425", "atoms_Å": "Co 0.000 0.000 0.000; S -0.101 0.712 1.844"}}, {"species": "CoS⁺", "spin": "quintet", "⟨S²⟩_in_ωB97M-V": 6.02, "spins_relaxed": ["singlet", "triplet", "quintet", "septet"], "electronic_energies_of_other_low_spins_over_this_one_eV": {"triplet": {"ωB97M-V": 0.36, "PBE0-D3(BJ)": 0.37, "r²SCAN-D4": 0.5, "B2GP-PLYP-D3(BJ)": 0.86, "note": "This is a mixture of spins (⟨S²⟩ is 3.02 in ωB97M-V), so the pure triplet's gap may differ much."}, "singlet": {"ωB97M-V": 0.52, "PBE0-D3(BJ)": 0.58, "r²SCAN-D4": 0.61, "B2GP-PLYP-D3(BJ)": 0.65, "note": "This is a mixture of spins (⟨S²⟩ is 2.01 in ωB97M-V), so the pure singlet's gap may differ much."}}, "starts_relaxed": {"by DFT": 13}, "in_ωB97X-D3(BJ)": {"parts": [{"part": "Co", "count": 1, "Hirshfeld_charge_e": 0.77, "Hirshfeld_spin": 2.5}, {"part": "S", "count": 1, "distances_Å": {"Co–S": 2.05}, "Hirshfeld_charge_e": 0.23, "Hirshfeld_spin": 1.5}], "zero_point_energy_eV": 0.027, "harmonic_wavenumbers_cm⁻¹": "428", "atoms_Å": "Co 0.000 0.000 0.000; S -0.172 0.755 1.898"}}, {"species": "CoS⁻", "spin": "quintet", "⟨S²⟩_in_ωB97M-V": 6.02, "spins_relaxed": ["singlet", "triplet", "quintet"], "electronic_energies_of_other_low_spins_over_this_one_eV": {"triplet": {"ωB97M-V": -0.01, "PBE0-D3(BJ)": 0.13, "r²SCAN-D4": 0.11, "B2GP-PLYP-D3(BJ)": 0.27, "note": "This is a mixture of spins (⟨S²⟩ is 2.32 in ωB97M-V), so the pure triplet's gap may differ much."}}, "starts_relaxed": {"by DFT": 9}, "in_ωB97X-D3(BJ)": {"parts": [{"part": "Co", "count": 1, "Hirshfeld_charge_e": -0.32, "Hirshfeld_spin": 3.47}, {"part": "S", "count": 1, "distances_Å": {"Co–S": 2.054}, "Hirshfeld_charge_e": -0.68, "Hirshfeld_spin": 0.53}], "zero_point_energy_eV": 0.03, "harmonic_wavenumbers_cm⁻¹": "479", "atoms_Å": "Co 0.000 0.000 0.000; S -0.091 0.784 1.896"}}], "notes_on_the_results": {"doubts": ["ωB97M-V is 0.43 eV from CCSD(T) for e⁻ + CoS → Co⁺ + S⁻ + e⁻, so the main value is unsure.", "CCSD(T) is unsure, since its triples move it by 0.68 eV for e⁻ + CoS → Co⁺ + S + 2 e⁻.", "The double hybrid lies 0.63 eV outside the other functionals' range for e⁻ + CoS → Co + S⁺ + 2 e⁻. Either side may be wrong, as where one determinant describes a species badly.", "The triplet of CoS⁻ lies too close to its quintet to be sure of its spin."]}, "run_times": ["search over shapes, conformers and spins, with the learned potential OrbMol-v2 (2 atoms): 26 s on 4 vCPUs (AMD EPYC).", "ωB97X-D3(BJ) relaxations of a neutral species, with its vibrations, and its single points in four functionals and with spin–orbit coupling, and its ions at that structure, its Hartree–Fock orbitals and its dipole in small fields, in PySCF, 3 runs (1 to 2 atoms): 23 to 332 s each on 4 vCPUs (AMD EPYC).", "CCSD(T) in a quadruple-zeta basis, in PySCF, 3 runs (2 atoms): 54 to 230 s each on 8 vCPUs (AMD EPYC).", "ωB97X-D3(BJ) relaxations of a cation, with its vibrations, and its single points in four functionals and with spin–orbit coupling, in PySCF, 3 runs (1 to 2 atoms): 10 to 182 s each on 4 vCPUs (AMD EPYC).", "ωB97X-D3(BJ) relaxations of an anion, with its vibrations, and its single points in four functionals and with spin–orbit coupling, in PySCF, 3 runs (1 to 2 atoms): 16 to 312 s each on 4 vCPUs (AMD EPYC).", "CCSD(T) in a quadruple-zeta basis, in PySCF, 6 runs (1 atoms): 6 to 25 s each on 4 vCPUs (AMD EPYC)."]}